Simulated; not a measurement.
{"formula": "Cd4ZnTe5", "space_group": "R3m", "property": "shifts of the vibrations at Γ with pressure", "method": {"name": "harmonic modes at Γ, from force constants by displacements in r²SCAN+rVV10, in cells with 2% less and more volume, with the shape and atoms relaxed", "program": "The DFT code, with our own scripts for the modes and their slopes", "known_error": "In our tests on 14 insulators without moments, half of 62 measured slopes, all under 10 cm⁻¹ per GPa, were met within 0.4, and nine in ten within 1.1."}, "notes": ["A Grüneisen parameter is −d ln ν/d ln V, and a slope is that times the frequency over the bulk modulus, both at zero pressure and 0 K.", "Under 50 cm⁻¹ neither a Grüneisen parameter nor a slope counts as a value, since a small error in the forces can change them much.", "In our tests, two codes' Grüneisen parameters differed by up to 0.15 for lines above 170 cm⁻¹, and mostly by up to 0.4 for those from 90 to 150, and none under 90 was compared. For a line near 90 cm⁻¹ that pressure softens fast, they were −5.9 and −4.4.", "Polar modes are taken at their transverse frequencies.", "The values leave out spin–orbit coupling.", "The remaining notes are on the crystal's structure and ground state.", "Without spin–orbit coupling, a narrow gap in r²SCAN+rVV10 of a compound of Sb, Te, Hg or Tl can be too wide as well as too narrow.", "With spin–orbit coupling a gap in r²SCAN+rVV10 is usually too narrow, so it needn't be nearer the real one than the gap without."], "values": {"highest_mode_slope_cm-1_per_GPa": 5.1, "highest_mode_gruneisen_parameter": 1.2, "least_gruneisen_parameter_of_modes_from_50_cm-1": 0.8, "modes": [{"frequency_cm-1": 21, "symmetry": "E", "allowed_in": "Raman and infrared", "gruneisen_parameter": null, "slope_cm-1_per_GPa": null, "kinetic_energy_and_motion": "Te 53%, Cd 41%"}, {"frequency_cm-1": 22, "symmetry": "E", "allowed_in": "Raman and infrared", "gruneisen_parameter": null, "slope_cm-1_per_GPa": null, "kinetic_energy_and_motion": "Te 50%, Cd 50%"}, {"frequency_cm-1": 26, "symmetry": "E", "allowed_in": "Raman and infrared", "gruneisen_parameter": null, "slope_cm-1_per_GPa": null, "kinetic_energy_and_motion": "Cd 51%, Te 48%"}, {"frequency_cm-1": 34, "symmetry": "E", "allowed_in": "Raman and infrared", "gruneisen_parameter": null, "slope_cm-1_per_GPa": null, "kinetic_energy_and_motion": "Te 56%, Zn 24%, Cd 20%"}, {"frequency_cm-1": 61, "symmetry": "A1", "allowed_in": "Raman and infrared", "gruneisen_parameter": 1.1, "slope_cm-1_per_GPa": 1.6, "kinetic_energy_and_motion": "Te 51%, Cd 49%"}, {"frequency_cm-1": 63, "symmetry": "A1", "allowed_in": "Raman and infrared", "gruneisen_parameter": 1.2, "slope_cm-1_per_GPa": 1.7, "kinetic_energy_and_motion": "Te 56%, Cd 32%"}, {"frequency_cm-1": 105, "symmetry": "A1", "allowed_in": "Raman and infrared", "gruneisen_parameter": 0.9, "slope_cm-1_per_GPa": 2.1, "kinetic_energy_and_motion": "Cd 58%, Te 42%"}, {"frequency_cm-1": 109, "symmetry": "A1", "allowed_in": "Raman and infrared", "gruneisen_parameter": 0.8, "slope_cm-1_per_GPa": 2.1, "kinetic_energy_and_motion": "Te 55%, Cd 30%, Zn 15%"}, {"frequency_cm-1": 144, "symmetry": "E", "allowed_in": "Raman and infrared", "gruneisen_parameter": 1.8, "slope_cm-1_per_GPa": 5.9, "kinetic_energy_and_motion": "Te 45%, Cd 44%; stretches Cd–Te"}, {"frequency_cm-1": 145, "symmetry": "E", "allowed_in": "Raman and infrared", "gruneisen_parameter": 1.9, "slope_cm-1_per_GPa": 6.4, "kinetic_energy_and_motion": "Te 46%, Cd 38%, Zn 16%; stretches Cd–Te"}, {"frequency_cm-1": 146, "symmetry": "E", "allowed_in": "Raman and infrared", "gruneisen_parameter": 2.1, "slope_cm-1_per_GPa": 7.0, "kinetic_energy_and_motion": "Te 44%, Zn 29%, Cd 27%; stretches Cd–Te and Zn–Te"}, {"frequency_cm-1": 147, "symmetry": "E", "allowed_in": "Raman and infrared", "gruneisen_parameter": 1.9, "slope_cm-1_per_GPa": 6.3, "kinetic_energy_and_motion": "Te 51%, Cd 42%; stretches Cd–Te"}, {"frequency_cm-1": 147, "symmetry": "A1", "allowed_in": "Raman and infrared", "gruneisen_parameter": 1.8, "slope_cm-1_per_GPa": 6.1, "kinetic_energy_and_motion": "Te 49%, Cd 49%; stretches Cd–Te"}, {"frequency_cm-1": 148, "symmetry": "E", "allowed_in": "Raman and infrared", "gruneisen_parameter": 1.7, "slope_cm-1_per_GPa": 5.9, "kinetic_energy_and_motion": "Te 52%, Cd 47%; stretches Cd–Te"}, {"frequency_cm-1": 152, "symmetry": "A1", "allowed_in": "Raman and infrared", "gruneisen_parameter": 1.6, "slope_cm-1_per_GPa": 5.5, "kinetic_energy_and_motion": "Te 58%, Cd 42%; stretches Cd–Te"}, {"frequency_cm-1": 157, "symmetry": "A1", "allowed_in": "Raman and infrared", "gruneisen_parameter": 1.6, "slope_cm-1_per_GPa": 5.6, "kinetic_energy_and_motion": "Te 51%, Cd 45%; stretches Cd–Te"}, {"frequency_cm-1": 165, "symmetry": "A1", "allowed_in": "Raman and infrared", "gruneisen_parameter": 1.4, "slope_cm-1_per_GPa": 5.1, "kinetic_energy_and_motion": "Cd 51%, Te 49%; stretches Cd–Te"}, {"frequency_cm-1": 185, "symmetry": "A1", "allowed_in": "Raman and infrared", "gruneisen_parameter": 1.2, "slope_cm-1_per_GPa": 5.1, "kinetic_energy_and_motion": "Zn 62%, Te 34%; stretches Zn–Te"}], "bulk_modulus_GPa": 44, "percent_change_of_axes_for_1_percent_of_volume": {"a": 0.35, "c": 0.3}}, "structure": {"cell": {"a": 4.543, "c": 55.94}, "sites": [["Cd", "3a", 0, 0, 0], ["Cd", "3a", 0, 0, 0.1969], ["Cd", "3a", 0, 0, 0.4015], ["Cd", "3a", 0, 0, 0.5985], ["Zn", "3a", 0, 0, 0.7997], ["Te", "3a", 0, 0, 0.1465], ["Te", "3a", 0, 0, 0.3512], ["Te", "3a", 0, 0, 0.5482], ["Te", "3a", 0, 0, 0.7526], ["Te", "3a", 0, 0, 0.9497]], "relaxed_in": "r²SCAN+rVV10", "starting_structure": "a calculated one from the Alexandria database"}, "ground_state": {"method": "r²SCAN+rVV10", "program": "dft", "energy_above_hull_meV_per_atom": 14, "magnetic_order": "none"}, "notes_on_the_results": {"notes": ["A separate calculation of its harmonic spectrum, by frozen waves, found no imaginary mode at its own wavevectors."]}, "run_times": {"this_property": ["r²SCAN+rVV10 relaxation in a fixed cell, 5 runs (10 atoms, 128 k-points): from 10 s (1 step) to 24 s (4 steps) on 16 vCPUs (AMD EPYC), summing to 82 s.", "r²SCAN+rVV10 finite-difference Γ-point phonons with their ground state, 4 runs (10 atoms): from 99 s (100 k-points) to 3.8 min (289 k-points) on 16 vCPUs (AMD EPYC), summing to 13 min.", "Together these used 3.8 vCPU-hours."]}}